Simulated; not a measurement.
{"formula": "Cd2TeSe", "space_group": "P-4m2", "property": "infrared spectrum", "method": {"name": "r²SCAN+rVV10, from the harmonic vibrations at Γ and the Born charges, with the response to a field in r²SCAN", "program": "dft", "known_error": "In our tests of r²SCAN on 200 measured infrared and Raman lines of 41 crystals, half of the frequencies were within 1.6% and nine in ten within 7%, soft ones worst, but no intensity was compared with a measurement."}, "notes": ["By symmetry, the optical modes are A1, seen in Raman spectra alone; and 2B2 + 3E, seen in both Raman and infrared spectra.", "Only a few kinds of bond are examined in naming a mode's motion, so it may also stretch others.", "The lines are at their harmonic, transverse frequencies. Stability away from Γ wasn't calculated. Intensities are areas, averaged over directions and for a mole of the formula as it's written. A relative one has the largest as 100, and is null where symmetry forbids the line. Brackets give the direction of the field that is absorbed. Only the main shares of the kinetic energy are given.", "The values leave out spin–orbit coupling.", "The remaining notes are on the crystal's structure and ground state.", "Without spin–orbit coupling, a narrow gap in r²SCAN+rVV10 of a compound of Sb, Te, Hg or Tl can be too wide as well as too narrow.", "With spin–orbit coupling a gap in r²SCAN+rVV10 is usually too narrow, so it needn't be nearer the real one than the gap without."], "values": {"infrared_active_lines": 5, "strongest_line_cm-1": 148, "its_intensity_km_per_mol": 253, "total_intensity_km_per_mol": 578, "highest_polar_longitudinal_frequency_cm-1": 191, "lines": [{"frequency_cm-1": 35, "symmetry": "E (⊥ c)", "relative_intensity": 0, "raman_active": true, "kinetic_energy": "Cd 67%, Te 18%"}, {"frequency_cm-1": 134, "symmetry": "A1", "relative_intensity": null, "raman_active": true, "kinetic_energy": "Cd 100%"}, {"frequency_cm-1": 143, "symmetry": "B2 (∥ c)", "relative_intensity": 29, "raman_active": true, "kinetic_energy": "Te 69%, Cd 27%", "motion": "stretches Cd–Te"}, {"frequency_cm-1": 148, "symmetry": "E (⊥ c)", "relative_intensity": 100, "raman_active": true, "kinetic_energy": "Cd 50%, Te 46%", "motion": "stretches Cd–Te"}, {"frequency_cm-1": 161, "symmetry": "B2 (∥ c)", "relative_intensity": 45, "raman_active": true, "kinetic_energy": "Se 79%, Cd 20%", "motion": "stretches Cd–Se"}, {"frequency_cm-1": 170, "symmetry": "E (⊥ c)", "relative_intensity": 55, "raman_active": true, "kinetic_energy": "Se 63%, Cd 31%", "motion": "stretches Cd–Se"}]}, "measured": ["Measured on CdSe0.5Te0.5 (alloy, wurtzite, P63mc): zone-centre LO phonon 157 cm⁻¹ (single crystal, 300 K, CdTe-like mode, average of A1 and E1, far-infrared reflectivity).", "Measured on CdSe0.5Te0.5 (alloy, wurtzite, P63mc): zone-centre LO phonon 194 cm⁻¹ (single crystal, 300 K, CdSe-like mode, average of A1 and E1, far-infrared reflectivity)."], "structure": {"cell": {"a": 4.47, "c": 6.284}, "sites": [["Cd", "2g", 0, 0.5, 0.2679], ["Te", "1a", 0, 0, 0], ["Se", "1c", 0.5, 0.5, 0.5]], "relaxed_in": "r²SCAN+rVV10", "starting_structure": "a calculated one from the Materials Project"}, "ground_state": {"method": "r²SCAN+rVV10", "program": "dft", "energy_above_hull_meV_per_atom": 15, "magnetic_order": "none"}, "notes_on_the_results": {"notes": ["The Born charges, as means over directions and each element's atoms, are 2.24 for Cd, −2.06 for Te and −2.42 for Se."]}, "run_times": {"this_property": ["r²SCAN+rVV10 finite-difference Γ-point phonons with their ground state (4 atoms, 245 k-points): 49 s on 4 vCPUs (AMD EPYC 9R45).", "r²SCAN DFPT permittivity and Born charges with their ground state (4 atoms, 245 k-points, 1,296-point k-mesh for the density and further k-points of its own for the field's response): 49 s on 4 vCPUs (Intel Xeon 6975P-C).", "Together these used 6.5 vCPU-minutes."]}}